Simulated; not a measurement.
{"material": "MoRh₃ on 4H-SiC(000-1)", "family": "contacts to silicon carbide", "design": {"semiconductor": "4H-SiC", "face": "(000-1)", "contact": "MoRh3"}, "name": "MoRh₃ on 4H-SiC(000-1)", "semiconductor": "4H-SiC", "semiconductor_face": "(000-1)", "contact": "MoRh3", "contact_structure": "relaxed from COD 1523677", "contact_space_group": "P6_3/mmc", "spin": "none, so any magnetic order is left out", "terminating_element": null, "segregated_element": null, "method": "Periodic cells of alternating semiconductor and contact, each with two interfaces and its own orientation of the contact, which takes the strain. The learned potential PET-MAD chose each cell's endings and arrangement. Our DFT code then relaxed all but the semiconductor's middle in r²SCAN (PAW, 480 eV). A barrier joins r²SCAN's Fermi level to the bulk's HSE06 band edges through the electrostatic potential in that middle, with spin–orbit coupling in the valence edge. It is the named face's, and the interface energy is the mean of that face's and the opposite one's. The interface energy is against the bulk semiconductor and the strained contact, whose strain energy is the learned potential's, at the chemical potentials given, which are in the middle of any range that is left free, and against the pure element for any added atoms. That with no reservoir has each cell at the potentials that favour it least, of those that the two crystals allow. A relaxation has settled once its forces are under 0.12 eV/Å and the next step promises under 0.03 eV, or once they are under 0.35 eV/Å and two steps have gained under 0.03 eV.", "check_against_measurements": {"summary": "This method failed its comparison with measurements on such contacts. Against 8 published barriers of cleanly laid or reacted contacts on bare 6H-SiC, it was 0.39 eV off (root mean square), and 0.18 eV too high on average. Seven more, on oxygen-covered 3C-SiC, were 0.71 eV too low. Over all 15, the difference between two contacts was 0.51 eV off, which is worse than the 0.41 eV of predicting none, and had the right sign in only 12 of 23 pairs that differ by 0.2 eV or more. Most compounds, and interface energies, are unchecked. The calculated gaps are 0.11 to 0.14 eV under the measured ones in Hara's thesis (Kyoto University). So these values are this method's, and aren't known to be a real contact's.", "properties": {}}, "notes": ["with one cell, the barrier is that of the arrangement found, and another search could give a different one", "on this polar face the barrier is rough, as the potential's slope in the semiconductor's middle is followed in a straight line to the face", "every interface is clean and at 0 K; the search lets the outer 3 to 4 Å of each crystal mix, which for a reactive metal can take up most or all of the contact, as that may be only 11 Å thick", "the search is short and can miss the lowest arrangement, and the barriers have no image lowering or band bending", "the k-mesh is shifted to leave out the zone's centre, so states at a band's very edge aren't sampled; a negative barrier means that the Fermi level lies in the band, and its size is rough", "VASP supplied the band edges' small steps from the k-mesh to the true extrema, and the spin–orbit shift", "the search could add or remove outer atoms, so the element that meets the contact needn't be the one that usually ends this face"], "electron_barrier_eV": 1.12, "hole_barrier_eV": 2.02, "hse06_band_gap_eV": 3.14, "interface_energy_J_per_m2": 0.28, "interface_energy_with_no_reservoir_J_per_m2": 1.2, "values_are": "means over the cells", "cells_without_a_result": 0, "barrier_standard_error_eV": 0.27, "barrier_standard_error_is": "from the 0.27 eV by which such a contact's cells usually scatter", "chemical_potentials_against_the_elements_eV": {"Si": -0.36, "C": -0.36, "Mo": -0.52, "Rh": -0.17}, "cells": [{"contact_face": "(0001)", "contact_strains_percent": [-2.4, -2.4], "area_angstrom2": 24.6, "formula": "C27Mo5Rh21Si32", "electron_barrier_eV": 1.12, "hole_barrier_eV": 2.02, "interface_energy_J_per_m2": 0.28, "rough_electron_barrier_at_the_opposite_face_eV": 1.93, "k_mesh": [6, 6, 1], "largest_force_eV_per_angstrom": 0.049, "relaxation_settled": true, "thickest_mixed_layer_angstrom": 0.8, "contact_atoms": 26, "contact_atoms_over_3.6_angstrom_from_the_semiconductors": 13, "structure_from_the_learned_potential": {"lattice_angstrom": [[4.614, 2.664, 0.0], [-4.614, 2.664, 0.0], [-0.014, -0.005, 40.176]], "species": ["Mo", "Rh", "Rh", "Rh", "Si", "Rh", "Rh", "Rh", "Si", "Si", "Si", "C", "C", "C", "Si", "Si", "Si", "C", "C", "C", "Si", "Si", "Si", "C", "C", "C", "Si", "Si", "Si", "C", "C", "C", "Si", "Si", "Si", "C", "C", "C", "Si", "Si", "Si", "C", "C", "C", "Si", "Si", "Si", "C", "C", "C", "Si", "Si", "Si", "C", "C", "C", "Si", "Si", "Si", "C", "C", "C", "Si", "Si", "Si", "Rh", "Rh", "Rh", "Si", "Mo", "Rh", "Rh", "Rh", "Rh", "Mo", "Rh", "Rh", "Rh", "Rh", "Mo", "Rh", "Rh", "Mo", "Rh", "Rh"], "cartesian_positions_angstrom": [[0.013, 1.779, -15.0], [0.03, 4.371, -15.011], [-2.369, 3.131, -15.01], [2.371, 3.164, -15.01], [3.086, 1.78, -13.048], [-1.538, 2.073, -12.71], [0.526, 0.294, -12.708], [1.035, 2.97, -12.713], [0.012, 0.02, -10.421], [-1.527, 2.65, -10.421], [1.52, 2.669, -10.423], [-0.011, 3.566, -9.764], [1.555, 0.896, -9.764], [-1.541, 0.875, -9.764], [-0.002, 3.558, -7.877], [-3.071, 3.556, -7.876], [-1.539, 0.887, -7.877], [0.0, 1.778, -7.254], [1.538, 4.442, -7.251], [-1.538, 4.442, -7.244], [0.001, 1.778, -5.358], [1.538, 4.441, -5.357], [-1.537, 4.442, -5.354], [1.538, 0.889, -4.719], [-1.538, 0.89, -4.719], [0.0, 3.552, -4.719], [1.538, 0.888, -2.832], [-1.538, 0.888, -2.832], [0.0, 3.552, -2.832], [-1.538, 2.664, -2.209], [0.0, 0.0, -2.209], [1.538, 2.664, -2.209], [-1.538, 2.664, -0.315], [0.0, 0.0, -0.315], [1.538, 2.664, -0.315], [1.538, 0.888, 0.315], [-1.538, 0.888, 0.315], [0.0, 3.552, 0.315], [1.538, 0.888, 2.203], [-1.538, 0.888, 2.203], [0.0, 3.552, 2.203], [0.0, 1.776, 2.826], [1.538, 4.44, 2.826], [-1.538, 4.44, 2.826], [-0.001, 1.775, 4.719], [1.538, 4.44, 4.719], [-1.538, 4.438, 4.72], [1.536, 0.887, 5.355], [-1.539, 0.886, 5.354], [0.001, 3.551, 5.355], [-3.076, 3.548, 7.238], [-0.0, 3.55, 7.238], [-1.54, 0.886, 7.238], [1.537, 2.658, 7.87], [-1.536, 2.662, 7.871], [-0.003, -0.001, 7.871], [-1.533, 2.664, 9.761], [1.54, 2.655, 9.76], [-0.005, -0.002, 9.761], [-3.079, 3.542, 10.39], [0.007, 3.547, 10.391], [-1.541, 0.89, 10.391], [0.296, 3.699, 12.255], [-3.096, 3.218, 12.255], [-1.816, 1.065, 12.255], [-1.153, 2.884, 13.832], [4.222, 2.879, 13.835], [1.536, 2.212, 13.836], [-3.077, 1.773, 14.594], [0.004, 1.774, 16.242], [-2.337, 3.177, 16.336], [2.387, 3.096, 16.338], [-0.046, 4.374, 16.34], [-3.854, 3.098, 18.509], [3.076, 1.776, 18.614], [0.784, 3.1, 18.51], [-1.538, 1.789, 18.509], [-2.311, 3.101, 20.75], [0.005, 4.437, 20.751], [-0.0, 1.775, 20.738], [2.306, 3.112, 20.751], [-3.853, 3.101, 22.958], [3.074, 1.776, 22.976], [0.777, 3.102, 22.958], [-1.54, 1.786, 22.959]]}, "structure_relaxed_in_r2scan": {"lattice_angstrom": [[4.614, 2.664, 0.0], [-4.614, 2.664, 0.0], [-0.031, -0.017, 40.165]], "species": ["Mo", "Rh", "Rh", "Rh", "Si", "Rh", "Rh", "Rh", "Si", "Si", "Si", "C", "C", "C", "Si", "Si", "Si", "C", "C", "C", "Si", "Si", "Si", "C", "C", "C", "Si", "Si", "Si", "C", "C", "C", "Si", "Si", "Si", "C", "C", "C", "Si", "Si", "Si", "C", "C", "C", "Si", "Si", "Si", "C", "C", "C", "Si", "Si", "Si", "C", "C", "C", "Si", "Si", "Si", "C", "C", "C", "Si", "Si", "Si", "Rh", "Rh", "Rh", "Si", "Mo", "Rh", "Rh", "Rh", "Rh", "Mo", "Rh", "Rh", "Rh", "Rh", "Mo", "Rh", "Rh", "Mo", "Rh", "Rh"], "cartesian_positions_angstrom": [[0.032, 1.773, -14.908], [0.047, 4.368, -15.011], [-2.348, 3.147, -15.02], [2.408, 3.168, -15.023], [3.109, 1.784, -13.017], [-1.517, 2.083, -12.715], [0.547, 0.294, -12.703], [1.06, 2.966, -12.73], [0.001, 0.014, -10.407], [-1.532, 2.648, -10.412], [1.509, 2.665, -10.417], [-0.019, 3.565, -9.757], [1.549, 0.892, -9.765], [-1.55, 0.87, -9.762], [-0.008, 3.556, -7.871], [-3.076, 3.552, -7.874], [-1.545, 0.884, -7.873], [-0.005, 1.776, -7.25], [1.534, 4.44, -7.246], [-1.543, 4.44, -7.236], [-0.003, 1.776, -5.356], [1.536, 4.44, -5.354], [-1.541, 4.44, -5.35], [1.535, 0.888, -4.717], [-1.54, 0.889, -4.717], [-0.002, 3.551, -4.717], [1.538, 0.888, -2.832], [-1.538, 0.888, -2.832], [0.0, 3.552, -2.832], [-1.538, 2.664, -2.209], [0.0, 0.0, -2.209], [1.538, 2.664, -2.209], [-1.538, 2.664, -0.315], [0.0, 0.0, -0.315], [1.538, 2.664, -0.315], [1.538, 0.888, 0.315], [-1.538, 0.888, 0.315], [0.0, 3.552, 0.315], [1.538, 0.888, 2.203], [-1.538, 0.888, 2.203], [0.0, 3.552, 2.203], [0.0, 1.776, 2.826], [1.538, 4.44, 2.826], [-1.538, 4.44, 2.826], [0.0, 1.777, 4.718], [1.538, 4.441, 4.717], [-1.538, 4.44, 4.718], [1.538, 0.888, 5.354], [-1.538, 0.889, 5.352], [0.001, 3.553, 5.352], [-3.076, 3.552, 7.237], [0.001, 3.553, 7.236], [-1.538, 0.889, 7.236], [1.539, 2.662, 7.865], [-1.535, 2.667, 7.865], [-0.003, 0.002, 7.865], [-1.535, 2.668, 9.756], [1.539, 2.662, 9.756], [-0.004, 0.003, 9.756], [-3.079, 3.546, 10.386], [0.008, 3.555, 10.388], [-1.543, 0.897, 10.388], [0.308, 3.701, 12.251], [-3.105, 3.212, 12.251], [-1.817, 1.086, 12.252], [-1.159, 2.894, 13.812], [4.225, 2.879, 13.814], [1.544, 2.226, 13.808], [-3.072, 1.778, 14.618], [-0.001, 1.773, 16.245], [-2.303, 3.158, 16.359], [2.362, 3.078, 16.353], [-0.043, 4.406, 16.344], [-3.859, 3.095, 18.528], [3.08, 1.767, 18.614], [0.785, 3.085, 18.518], [-1.534, 1.784, 18.518], [-2.309, 3.094, 20.753], [0.008, 4.423, 20.752], [0.001, 1.766, 20.746], [2.312, 3.102, 20.755], [-3.857, 3.094, 22.951], [3.079, 1.769, 22.993], [0.779, 3.09, 22.957], [-1.534, 1.782, 22.953]]}}], "notes_on_the_results": {"notes": ["the search could add or remove atoms at the chemical potentials given, as if from a reservoir, and the interface energy includes what that gained; had the two crystals been their only source, with pure elements left over, the same cells would give 1.20 J/m², or less if those elements reacted in turn"]}, "run_times": ["structure search with the learned potential PET-MAD, 2 runs (85 to 169 atoms): 450 to 853 s each on 16 vCPUs (AMD EPYC).", "r²SCAN relaxation in our DFT code (85 atoms): 425 s on 16 vCPUs (Intel Xeon).", "r²SCAN single point in our DFT code (85 atoms): 542 s on 16 vCPUs (Intel Xeon)."]}